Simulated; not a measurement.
{"formula": "V3Cr2Rh", "space_group": "P4/mmm", "property": "plasma frequency and Fermi velocity", "method": {"name": "r²SCAN", "program": "The DFT code and BoltzTraP2 26.3.1", "known_error": "In our tests on 28 metals, its plasma frequencies missed the measured ones by 13% in the median and were mostly too high, most of all in the magnets Fe and FeSn, at 1.7 and 2.6 times the measured."}, "notes": ["BoltzTraP2 interpolated the bands from 1496 irreducible k-points. The sums over the Fermi surface are at 300 K, without spin–orbit coupling. The plasma frequency is Drude's, unscreened. All electrons are taken to have one mean free path λ, which isn't calculated. Correlations that make electrons heavier are left out.", "These are the figures of the magnetic order that is given, and can change much with that order.", "The remaining notes are on the crystal's structure and ground state.", "r²SCAN puts the magnetic metals Cr, Fe and Co too low in energy beside many of their compounds, so one that has been made can seem unstable, most of all where that element is among its competing phases.", "r²SCAN can give a metal moments that are too large, or that the real one lacks, and can choose the wrong order."], "structure": {"cell": {"a": 2.95, "c": 8.962}, "sites": [["V", "1a", 0, 0, 0], ["V", "2g", 0, 0, 0.3225], ["Cr", "2h", 0.5, 0.5, 0.1652], ["Rh", "1d", 0.5, 0.5, 0.5]], "relaxed_in": "r²SCAN", "starting_structure": "a calculated one from the Alexandria database"}, "values": {"plasma_frequency_eV": 3.52, "rms_fermi_velocity_1e5_m_per_s": 2.59, "resistivity_times_mean_free_path_1e-16_ohm_m2": 13.0, "lowest_plasma_frequency_eV": 3.39, "highest_plasma_frequency_eV": 3.59, "resistivity_times_mean_free_path_along_best_axis_1e-16_ohm_m2": 12.5, "resistivity_times_mean_free_path_along_worst_axis_1e-16_ohm_m2": 14.0, "spin_polarisation_of_current_percent": 5}, "ground_state": {"method": "r²SCAN", "program": "dft", "energy_above_hull_meV_per_atom": 71, "magnetic_order": "ferrimagnetic"}, "notes_on_the_results": {"notes": ["The plasma frequency is 3.59 eV in the ab plane and 3.39 along c, with a root mean square of 3.52.", "The resistivity times λ is 12.5 × 10⁻¹⁶ Ω m² in the ab plane and 14.0 along c, with a harmonic mean of 13.0.", "The mean plasma frequency is 2.55 eV for the majority spin and 2.43 eV for the minority spin, which add in squares. In these sums the two spins have 0.83 and 0.09 states per eV and atom, with root-mean-square velocities of 1.98 and 5.73 × 10⁵ m/s. With one relaxation time, the current's spin polarisation is 5%, in favour of the majority spin."]}, "run_times": {"this_property": ["r²SCAN single point with band energies (6 atoms, 1,152 k-points, bands at 105 k-points, spin-polarised): 20 s on 4 vCPUs (AMD EPYC).", "r²SCAN single point with band energies, 7 runs (6 atoms, 1,152 k-points, spin-polarised): from 14 s (bands at 234 k-points) to 17 s (bands at 748 k-points) on 16 vCPUs (AMD EPYC), summing to 1.8 min.", "BoltzTraP2, band interpolation and Boltzmann transport, 4 runs (6 atoms): from 10 s (13 bands, 105 irreducible k-points) to 32 s (14 bands, 1,496 irreducible k-points) on 4 vCPUs (AMD EPYC), summing to 68 s.", "Together these used 35 vCPU-minutes."]}}